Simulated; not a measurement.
{"material": "amorphous SiO₂/largely crystalline HfO₂ with an oxide layer of 75% Gd and 25% Mg", "family": "dipole layers between amorphous silica and largely crystalline hafnia", "design": {"dopant": "Gd", "codopant": "Mg", "share": 25}, "added_cations_1e14_per_cm2": {"Gd": 5.44, "Mg": 1.81}, "method": "Learned potentials made this structure. NEP89 quenched the two films, and PET-MAD relaxed them, and then, with every mass set to 25 u, melted the middle of the stack at 5000 K, held it at 3200 K for 4.5 ps, cooled it to 1400 K in 9 ps and then to 100 K, and relaxed it. r²SCAN in VASP at 420 eV (PAW, Γ point, dipole correction) then relaxed it for up to 12 steps, towards 0.12 eV/Å. Atoms tagged 0 stayed where the potentials put them, and those tagged 2 moved as one body. A threshold shift is the vacuum step of a blank, which is the same stack with a layer of HfO₂, less this stack's. The learned potential is poor for open 4f shells, so it melted Y in place of Gd, and only the DFT relaxation tells the two apart. There Gd is trivalent, with its 4f electrons held in the core, so their levels are left out of the gap. Our DFT code has no PAW file of Eu, Gd or Yb with 4f in the core, so VASP calculated these cells. The undoped ones are our DFT code's.", "check_against_measurements": "This method missed its check: for six elements, differences between mean shifts were 0.32 V off, where 0.25 was allowed and predicting no change gives 0.44. That supports a large change's direction, and not its size. The other quantities are unchecked. Measured with Gd alone, in other stacks: about −0.35 V from a cap of unknown dose, though +0.11 V without the gate's silicon overlayer (Caraveo-Frescas et al., Applied Physics Letters, 2012).", "limits": "There is no silicon channel, gate metal or fixed charge, and the layer was put at the interface by hand. The potentials have no explicit long-range electrostatics. PET-MAD's energies favour large dipoles more than r²SCAN's do, so it probably exaggerates differences between layers. The slab's free faces can set its gap. The melt's height is fixed by an assumed volume for each oxide, which the added thickness mostly repeats.", "note": "This is one small glass. Its step scatters from glass to glass by 0.6 to 1.2 V, depending on the layer, so only the mean of many is a prediction. A state's shares are of its weight inside VASP's PAW spheres, and another division would give other shares.", "zero_of_the_shifts": "The blank only adds HfO₂ to HfO₂, which should shift nothing, yet its vacuum step lies 0.26 ± 0.05 V from that of the stack with no layer, for an unknown cause. So the zero of these shifts is unsure by about that much, and those from the blank were mostly more negative than the measured ones.", "threshold_shift_of_all_cells_V": {"mean": -0.456, "standard_error": 0.075, "cells": 126, "mean_from_the_stack_with_no_layer": -0.186}, "r2SCAN": {"vacuum_step_hafnia_less_silica_eV": -0.588, "slab_gap_eV": 4.31, "highest_filled_state_shares": {"O": 0.85, "Si": 0.0, "Hf": 0.03, "Gd": 0.12, "Mg": 0.0}, "lowest_empty_state_shares": {"O": 0.29, "Si": 0.07, "Hf": 0.32, "Gd": 0.32, "Mg": 0.01}, "threshold_shift_V": -0.18, "largest_force_left_eV_per_angstrom": 0.112, "dopants": {"Gd": {"effective_coordination_number": 4.79, "oxygen_bond_angstrom": 2.257, "share_of_its_oxygens_on_Si": 0.36, "share_of_its_oxygens_on_Hf": 0.59}, "Mg": {"effective_coordination_number": 4.79, "oxygen_bond_angstrom": 2.02, "share_of_its_oxygens_on_Si": 0.2, "share_of_its_oxygens_on_Hf": 0.7}}, "Si_O_Si_bridges": 43, "oxygens_on_one_Si": 10, "O_O_bonds": 0}, "structure_from_the_learned_potentials": {"cell_angstrom": [10.5, 10.5, 29.0], "elements": "O Si Si O O Si Si O O Si O O O O O O Si Si O O O O O Si O O O O O Si O O Si Si Si O O O O O Si O Si O O Si O Si O O O O O O Si Si Si O Si O Si O O O O O Si Si Si O O O O O Hf O O O O O Hf O Hf O Hf O O O O Hf O O O O O Hf O Hf Hf O Hf O O Hf Hf O O O O Hf O O Hf O O Hf Hf O Hf Hf O Hf Hf O O O Hf O O O O Hf O Hf O O Hf Hf O O O O O O O Gd Gd O O Gd O O Mg Gd Gd O O Gd O Mg O O O", "tags": "1000100101101101111100110000111110100111001011001001100111001011001001112222122121212212112222211222212112121122122112121111112121122112221111111111111111111111111", "positions_angstrom": [[0.965, 3.496, 10.773], [0.858, 0.258, 6.586], [0.683, 7.931, 6.238], [0.767, 7.976, 7.868], [0.412, 3.108, 18.058], [5.648, 7.048, 6.493], [1.409, 3.101, 6.651], [5.079, 4.693, 11.888], [6.904, 7.275, 5.44], [3.737, 1.193, 11.681], [8.922, 2.862, 10.657], [8.52, 2.298, 8.114], [4.023, 2.188, 12.925], [5.121, 0.32, 11.416], [2.857, 6.079, 7.958], [1.987, 8.095, 12.7], [2.771, 6.728, 12.257], [2.454, 1.388, 16.816], [2.191, 1.885, 15.315], [1.873, 9.044, 10.245], [10.346, 3.455, 6.393], [1.143, 9.414, 5.704], [2.7, 0.052, 12.33], [9.331, 9.366, 11.051], [4.306, 6.373, 5.837], [8.108, 4.556, 6.892], [7.948, 8.412, 7.525], [8.141, 2.042, 5.64], [7.926, 10.138, 11.41], [7.79, 2.681, 9.505], [9.152, 7.773, 11.177], [2.371, 6.337, 10.72], [5.391, 6.132, 11.343], [8.178, 8.204, 5.904], [6.54, 0.107, 10.642], [1.36, 10.481, 8.109], [1.685, 6.778, 5.71], [2.964, 1.766, 10.374], [6.323, 9.45, 9.52], [2.485, 5.647, 13.396], [8.206, 0.493, 6.194], [6.148, 6.028, 7.641], [8.881, 2.892, 14.012], [6.993, 0.261, 7.289], [10.24, 3.385, 13.078], [1.638, 9.416, 11.826], [1.627, 2.932, 8.238], [8.802, 3.104, 6.717], [9.91, 9.582, 9.549], [5.395, 8.51, 7.222], [6.852, 3.969, 9.143], [9.468, 5.28, 11.401], [4.783, 6.372, 9.84], [9.749, 0.4, 6.708], [2.838, 5.842, 6.364], [2.179, 3.064, 9.758], [8.462, 6.382, 10.754], [6.954, 6.525, 11.326], [6.639, 9.308, 7.957], [1.596, 1.596, 6.018], [10.007, 3.761, 11.456], [2.412, 4.269, 6.078], [4.4, 7.2, 12.267], [6.795, 1.529, 9.964], [9.667, 7.594, 5.715], [8.064, 9.692, 5.199], [3.321, 5.778, 9.491], [0.899, 9.18, 8.959], [7.376, 5.182, 8.209], [8.378, 6.066, 9.153], [8.914, 1.311, 14.17], [3.315, 4.184, 9.663], [4.623, 6.44, 21.989], [4.293, 8.189, 23.8], [3.144, 9.94, 23.374], [7.102, 4.69, 23.754], [8.16, 1.067, 16.965], [9.546, 8.193, 23.797], [7.144, 9.943, 21.795], [0.585, 1.28, 20.155], [0.481, 1.19, 22.268], [0.48, 6.231, 18.074], [5.737, 4.689, 22.276], [5.996, 4.425, 16.226], [3.147, 2.939, 23.372], [1.85, 4.695, 23.75], [3.136, 4.64, 19.301], [7.15, 6.434, 21.793], [5.915, 1.143, 20.198], [7.651, 9.936, 19.63], [4.62, 2.94, 21.981], [4.619, 9.943, 21.99], [9.872, 6.443, 21.984], [1.848, 1.19, 23.74], [9.545, 4.695, 23.801], [1.65, 10.124, 19.599], [4.83, 7.873, 16.15], [8.4, 6.44, 23.377], [5.735, 1.192, 22.279], [9.543, 1.186, 23.796], [8.399, 2.941, 23.382], [6.077, 9.89, 18.258], [1.895, 2.944, 21.788], [1.83, 2.971, 19.581], [4.384, 4.434, 17.621], [7.151, 2.94, 21.796], [3.824, 0.456, 16.706], [9.871, 2.944, 21.992], [8.378, 7.993, 19.613], [9.865, 4.62, 17.313], [9.865, 9.94, 21.979], [7.104, 8.19, 23.746], [7.205, 2.743, 16.581], [1.895, 9.937, 21.787], [1.899, 6.44, 21.788], [7.12, 2.795, 19.732], [7.068, 6.462, 19.616], [4.29, 1.194, 23.8], [4.729, 8.181, 18.143], [3.147, 6.439, 23.375], [3.123, 2.586, 17.775], [4.565, 0.878, 18.693], [1.792, 6.302, 19.646], [5.624, 6.25, 18.136], [0.71, 4.658, 20.219], [9.547, 9.852, 18.607], [0.486, 4.694, 22.273], [3.026, 7.042, 18.195], [1.852, 8.192, 23.744], [8.236, 3.567, 18.23], [3.496, 9.557, 18.972], [8.398, 9.939, 23.376], [7.101, 1.194, 23.755], [9.577, 8.063, 17.689], [5.798, 7.992, 20.065], [4.292, 4.686, 23.795], [0.485, 8.194, 22.269], [5.733, 8.191, 22.276], [8.875, 3.58, 15.578], [3.078, 1.296, 19.947], [6.294, 4.641, 20.18], [8.422, 1.292, 19.796], [0.508, 5.122, 15.704], [6.221, 6.224, 14.17], [6.092, 1.844, 15.16], [7.724, 10.341, 15.213], [4.409, 0.682, 14.579], [8.399, 6.134, 17.784], [0.069, 9.824, 12.037], [1.77, 3.916, 14.504], [3.256, 4.795, 16.076], [7.634, 3.534, 13.264], [9.819, 1.301, 18.299], [6.789, 6.563, 16.16], [1.916, 6.784, 16.289], [8.17, 8.398, 16.285], [0.597, 8.38, 16.498], [5.706, 4.112, 13.825], [0.999, 8.208, 20.061], [5.224, 7.863, 14.057], [5.844, 9.674, 14.208], [1.361, 0.602, 17.708], [5.698, 2.658, 18.138]]}, "structure_after_r2SCAN": {"cell_angstrom": [10.5, 10.5, 29.0], "elements": "O Si Si O O Si Si O O Si O O O O O O Si Si O O O O O Si O O O O O Si O O Si Si Si O O O O O Si O Si O O Si O Si O O O O O O Si Si Si O Si O Si O O O O O Si Si Si O O O O O Hf O O O O O Hf O Hf O Hf O O O O Hf O O O O O Hf O Hf Hf O Hf O O Hf Hf O O O O Hf O O Hf O O Hf Hf O Hf Hf O Hf Hf O O O Hf O O O O Hf O Hf O O Hf Hf O O O O O O O Gd Gd O O Gd O O Mg Gd Gd O O Gd O Mg O O O", "tags": "1000100101101101111100110000111110100111001011001001100111001011001001112222122121212212112222211222212112121122122112121111112121122112221111111111111111111111111", "positions_angstrom": [[1.045, 3.442, 10.785], [0.858, 0.258, 6.586], [0.683, 7.931, 6.238], [0.767, 7.976, 7.868], [0.427, 2.308, 17.792], [5.648, 7.048, 6.493], [1.409, 3.101, 6.651], [5.12, 4.345, 11.71], [6.904, 7.275, 5.44], [3.707, 1.086, 11.624], [8.998, 2.812, 10.539], [8.52, 2.298, 8.114], [3.856, 2.054, 12.91], [5.169, 0.298, 11.484], [2.857, 6.079, 7.958], [2.06, 7.922, 12.674], [2.752, 6.488, 12.279], [2.466, 0.658, 16.528], [2.161, 1.178, 15.05], [1.882, 8.924, 10.21], [10.346, 3.455, 6.393], [1.143, 9.414, 5.704], [2.749, -0.131, 12.234], [9.344, 9.271, 11.062], [4.306, 6.373, 5.837], [8.108, 4.556, 6.892], [7.948, 8.412, 7.525], [8.141, 2.042, 5.64], [7.954, 10.068, 11.41], [7.78, 2.668, 9.496], [9.109, 7.686, 11.19], [2.363, 6.173, 10.718], [5.415, 5.837, 11.323], [8.178, 8.204, 5.904], [6.579, 0.078, 10.665], [1.36, 10.481, 8.109], [1.685, 6.778, 5.71], [2.972, 1.67, 10.31], [6.32, 9.456, 9.517], [2.391, 5.434, 13.425], [8.206, 0.493, 6.194], [6.148, 6.028, 7.641], [8.909, 2.378, 13.8], [6.993, 0.261, 7.289], [10.247, 3.042, 12.953], [1.669, 9.225, 11.803], [1.627, 2.932, 8.238], [8.802, 3.104, 6.717], [9.915, 9.548, 9.569], [5.395, 8.51, 7.222], [6.852, 3.969, 9.143], [9.506, 5.174, 11.43], [4.798, 6.258, 9.855], [9.749, 0.4, 6.708], [2.838, 5.842, 6.364], [2.22, 3.009, 9.732], [8.478, 6.264, 10.774], [6.961, 6.315, 11.318], [6.639, 9.308, 7.957], [1.596, 1.596, 6.018], [10.046, 3.644, 11.422], [2.412, 4.269, 6.078], [4.401, 6.825, 12.301], [6.813, 1.505, 9.989], [9.667, 7.594, 5.715], [8.064, 9.692, 5.199], [3.334, 5.701, 9.471], [0.899, 9.18, 8.959], [7.376, 5.182, 8.209], [8.414, 6.016, 9.157], [9.07, 0.809, 13.976], [3.372, 4.099, 9.578], [4.641, 5.628, 21.676], [4.311, 7.377, 23.487], [3.162, 9.128, 23.061], [7.12, 3.878, 23.44], [8.198, 0.364, 16.707], [9.564, 7.381, 23.484], [7.163, 9.131, 21.481], [0.609, 0.487, 19.858], [0.499, 0.378, 21.954], [0.526, 5.458, 17.808], [5.756, 3.877, 21.962], [6.054, 3.724, 16.01], [3.166, 2.127, 23.058], [1.868, 3.883, 23.437], [3.161, 3.839, 19.037], [7.168, 5.622, 21.479], [5.924, 0.365, 19.895], [7.677, 9.177, 19.356], [4.639, 2.128, 21.668], [4.637, 9.13, 21.676], [9.89, 5.631, 21.671], [1.866, 0.378, 23.427], [9.563, 3.883, 23.487], [1.647, 9.329, 19.285], [4.895, 7.163, 15.952], [8.419, 5.628, 23.064], [5.754, 0.38, 21.966], [9.561, 0.374, 23.482], [8.417, 2.129, 23.069], [6.087, 9.1, 18.015], [1.913, 2.132, 21.474], [1.859, 2.167, 19.292], [4.44, 3.678, 17.38], [7.169, 2.128, 21.483], [3.869, -0.244, 16.388], [9.889, 2.132, 21.679], [8.356, 7.253, 19.354], [9.926, 3.853, 17.087], [9.883, 9.128, 21.666], [7.122, 7.378, 23.433], [7.225, 2.047, 16.336], [1.913, 9.125, 21.474], [1.918, 5.627, 21.474], [7.123, 2.011, 19.444], [7.11, 5.671, 19.353], [4.308, 0.382, 23.487], [4.751, 7.389, 17.931], [3.165, 5.627, 23.062], [3.136, 1.841, 17.503], [4.579, 0.078, 18.402], [1.827, 5.488, 19.349], [5.681, 5.481, 17.886], [0.731, 3.852, 19.912], [9.628, 9.088, 18.383], [0.504, 3.882, 21.96], [3.096, 6.199, 17.922], [1.87, 7.38, 23.431], [8.258, 2.821, 17.991], [3.483, 8.776, 18.629], [8.417, 9.127, 23.063], [7.119, 0.382, 23.442], [9.676, 7.285, 17.512], [5.796, 7.175, 19.803], [4.31, 3.874, 23.482], [0.503, 7.382, 21.956], [5.751, 7.379, 21.962], [8.805, 3.043, 15.359], [3.097, 0.488, 19.644], [6.289, 3.847, 19.877], [8.43, 0.522, 19.51], [0.622, 4.292, 15.511], [6.31, 5.638, 13.945], [6.175, 1.243, 14.835], [7.943, 9.643, 14.942], [4.508, 0.063, 14.292], [8.481, 5.372, 17.61], [0.11, 9.635, 12.05], [1.948, 3.221, 14.184], [3.402, 4.007, 15.767], [7.661, 2.928, 12.977], [9.85, 0.536, 18.053], [6.919, 5.854, 15.962], [1.99, 6.051, 15.939], [8.303, 7.68, 16.089], [0.658, 7.635, 16.296], [5.728, 3.536, 13.638], [1.017, 7.396, 19.738], [5.325, 7.284, 14.018], [5.996, 9.061, 14.014], [1.405, -0.164, 17.423], [5.708, 1.885, 17.839]]}, "run_times": ["melt and quench of 2 cells with the learned potential PET-MAD, 64 runs (163 atoms): 2,871 to 4,697 s each on 4 vCPUs (AMD EPYC).", "r²SCAN relaxation in VASP, 126 runs (163 atoms): 988 to 4,144 s each on 16 vCPUs (AMD EPYC, Intel Xeon).", "HSE06 single point in VASP, 4 runs (163 atoms): 1,244 to 1,640 s each on 16 vCPUs (AMD EPYC, Intel Xeon)."]}